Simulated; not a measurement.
{"formula": "SrAg12", "space_group": "I4/mmm", "property": "Bader charges", "method": {"name": "r²SCAN, with Bader's analysis of the density", "program": "our DFT code", "known_error": "In our tests on over 100 crystals, our DFT code's and VASP's mean charges of an element differed by 0.01 e in the median, and by about 0.3 e at most, in perchlorates, where our DFT code's match a calculation with all the electrons."}, "notes": ["Sites are numbered by element in the order of the structure's list, and are given only where an element's atoms differ by 0.05 e or more.", "A Bader charge is not an oxidation state: in a salt it's usually smaller, and in an alloy it also counts how the atoms share the space.", "Our own script averages the atoms' charges, and gives any maximum of the density on a bond between two like atoms of a non-metal or metalloid to those atoms.", "Electrons between the atoms, as in an electride, count as an atom's unless the density has a maximum there."], "values": {"mean_charges_e": {"Sr": 1.44, "Ag": -0.12}, "charges_of_unlike_sites_e": {"Ag1": -0.13, "Ag2": -0.07, "Ag3": -0.17}, "mean_basin_volumes_Å3": {"Sr": 19.5, "Ag": 19.4}}, "structure": {"cell": {"a": 9.566, "c": 5.506}, "sites": [["Sr", "2a", 0, 0, 0], ["Ag", "8f", 0.25, 0.25, 0.25], ["Ag", "8i", 0.3539, 0, 0], ["Ag", "8j", 0.2781, 0.5, 0]], "relaxed_in": "r²SCAN", "starting_structure": "a calculated one from the Alexandria database"}, "ground_state": {"method": "r²SCAN", "program": "our DFT code", "energy_above_hull_meV_per_atom": 20, "magnetic_order": "none"}, "run_times": {"this_property": ["Our DFT code, r²SCAN single point with Bader charges (13 atoms, 360 k-points): 55 s on 4 vCPUs (AMD EPYC)."]}}